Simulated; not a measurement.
{"material": "amorphous In₂O₃", "defect": "Ni in place of In", "method": "These results are calculated by density functional theory, in the hybrid HSE06 unless a key names another functional. The film is modelled by 6 periodic cells, with no surface, which were chosen from 8 for a low energy and a wide gap. First the learned potential PET-MAD-S 1.6 quenched them from the melt at about 60 K/ps, with springs to keep hot anions from pairing. r²SCAN then aged each by keeping whichever of over 100 local disturbances lowered it, and r²SCAN+rVV10 relaxed it to zero stress. Plain r²SCAN then relaxed its atoms once more. Each site is a random In atom of a cell. The film only relaxes about the defect, and isn't melted or annealed with it, so an impurity that was there during growth may be bonded otherwise. Our plane-wave PAW DFT code relaxed each charge at fixed volume and spin, first in r²SCAN (500 eV) from distorted starts and from the neighbouring charges' structures, and then in HSE06 (450 eV) from the best of those, and at some sites also from the bond that two holes make in the cell with nothing added, at the k-point (¼, ¼, ¼), with Γ too for the band edges. Spin–orbit coupling and zero-point motion are left out. Charged cells have Kumagai and Oba's correction, and vertical levels that of Gake et al., both in our own code, with the film's dielectric constants from perturbation theory in r²SCAN, at Γ in one to three of its cells. A carrier that is trapped away from the defect gets a point charge of its own, even in a neutral cell. Where such a neutral has one pair and no spin, the defect's point charge is shifted by the dipole of the ions' moves. With a distant carrier the correction is rough, and can be off by more than the error stated below.", "known_error": "In our tests, mostly on vacancies, H and main-group guests in oxides and nitrides, a site's thermodynamic level in HSE06 moved by 0.05 eV in VASP at the same structures (root mean square), by 0.2 in a cell four times as large, and by 0.2 with 60% more starts, which moved a mean of six sites by 0.1. Most hardly moved, and a few by 1 eV or more. Those starts moved HSE06's vertical levels by 0.4 eV, and formation energies in both HSE06 and r²SCAN by 0.2, apart from two sites in Si₃N₄. Where we compared them, HSE06's gaps of such cells lay from about 1.5 eV under measured ones (SiO₂ and AlN) to about 1 over (Nb₂O₅), so whether a level near an edge is in a real film's gap isn't settled.", "check_against_measurements": "In HSE06, eleven vertical levels in amorphous oxides were 0.9 eV from measured absorption, photoemission and detrapping energies (root mean square), which misses our bar of 0.6, though an absorption also has the attraction that these leave out. The error in a change was 1.2 eV, against 2.1 for predicting none. HSE06's thermodynamic levels in two silicate glasses failed against redox potentials in melts: under 80% of pairs were in order, and changes were worse than predicting none. A melt compensates each charge and these cells don't, and the errors follow the defect's charge, by about 1 eV for each unit.", "definitions": "A level is the Fermi level at which two relaxed charges are equal in energy, whatever barrier lies between them. A vertical level keeps the atoms of its first charge, and has no attraction between electron and hole. Each method's edges are its own highest filled and lowest empty levels of the same cell with nothing added. They can be tail states, and they and the film's own traps can lie on the miscoordinated atoms that a fast quench leaves. U is the level at which a charge gains an electron less that at which it loses one. It is given only at sites where every carrier is on or beside the defect, and the spin on the Ni changes in both steps with no bond between anions made or broken, so its mean needn't be the difference of the mean levels. A carrier counts as spread if under about half of it lies in a sphere of 15 atoms' volume. So small a cell can't hold a shallow, hydrogen-like state. A state with no unpaired electron is spin-restricted. Some vertical levels' final states were also tried with two unpaired electrons, of parallel or opposed spins, and the lowest that is on or beside the defect counts. Each method has its own state of each charge, which is the lowest that it found before any correction, except that one with a spread carrier has to be 0.7 eV lower to count, and one with a carrier trapped elsewhere 0.5 eV. Charges that weren't tried can be lower, as the film itself can trap further carriers. A bond is any contact within 0.45 Å of the covalent radii's sum that no third atom bridges at over 80°. But two cations, or two anions, that have two N or O neighbours in common count as bonded only if they share a filled orbital near the gap. Formation energies have the Fermi level at the method's own valence edge, and exchange atoms with fcc Ni and tetragonal In. They leave out what the glass itself gained, where undoing the defect shows a gain. If the Ni held all the change, its formal valence would be the charge plus 3. An atom's spin or share is that in its Voronoi cell. Where a state lists contacts between the film's cations, two that have an N or O neighbour in common appear only if they share a filled orbital near the gap. A real bond can be missing from that list.", "charges_tried": ["+1", "0", "−1", "−2"], "site": "4 of 6", "place_angstrom": [5.05, 3.74, 8.71], "bonds_of_the_In_that_was_there_in_r2scan": "O at 2.11, O at 2.16, O at 2.19, O at 2.24, O at 2.30, O at 2.40 Å", "the_host_cells_atoms_by_number_of_bonds_in_r2scan": {"In": {"5": 16, "6": 25, "7": 1}, "O": {"3": 15, "4": 48}}, "structure_before_relaxing_made_from_the_r2scan_host": {"lattice_angstrom": [[11.065, -0.025, -0.082], [-0.024, 11.405, -0.085], [-0.082, -0.088, 11.053]], "positions_angstrom": {"In1": [8.84, 1.53, 5.08], "In2": [10.46, 8.5, 9.75], "In3": [7.04, 4.01, 0.15], "In4": [0.55, 2.25, 2.66], "In5": [8.77, 4.31, 2.78], "In6": [9.03, 1.55, -0.04], "In7": [5.13, 9.48, 7.34], "In8": [0.95, 8.67, 1.76], "In9": [2.78, 7.56, 5.02], "In10": [10.3, 5.1, -0.12], "In11": [3.5, 0.3, 2.47], "In12": [4.04, 6.33, 2.35], "In13": [6.45, 11.08, 4.79], "In14": [0.79, 10.84, 4.86], "In15": [10.57, 0.5, 8.07], "In16": [8.68, 9.42, 6.64], "In17": [0.68, 5.56, 2.95], "In18": [6.05, 3.69, 5.42], "In19": [9.14, 5.66, 5.47], "In20": [1.12, 0.3, 11.08], "In21": [3.44, 1.23, 5.98], "In22": [7.94, 6.73, 8.48], "In23": [7.13, 9.77, 10.16], "In24": [9.36, 10.49, 2.14], "In25": [3.61, 3.4, 1.03], "In26": [8.83, 3.24, 8.22], "In27": [1.51, 9.59, 7.67], "In28": [0.26, 3.2, 5.63], "In29": [6.09, 9.17, 1.9], "In30": [4.16, 6.69, 7.74], "In31": [2.34, 1.89, 8.66], "In32": [6.37, 7.32, 4.93], "In33": [6.74, 1.19, 2.37], "In34": [3.03, 4.42, 5.59], "In35": [4.85, 0.81, 10.42], "In36": [8.91, 7.4, 1.44], "In37": [6.61, 1.07, 7.85], "In38": [2.28, 6.29, -0.33], "In39": [5.52, 6.6, 10.56], "In40": [0.46, 5.95, 7.73], "In41": [3.27, 9.35, 10.58], "O42": [2.46, 5.11, 1.43], "O43": [6.79, 9.26, 5.71], "O44": [5.92, 10.83, 8.83], "O45": [1.77, 0.32, 7.19], "O46": [2.2, 1.81, 1.49], "O47": [1.46, 8.16, 10.7], "O48": [3.85, 5.66, 9.51], "O49": [8.24, 0.14, 3.56], "O50": [5.25, 4.88, 1.05], "O51": [11.07, 9.81, 3.15], "O52": [3.38, 8.84, 8.47], "O53": [11.06, 6.64, 1.18], "O54": [1.44, 3.82, 3.94], "O55": [8.21, 5.45, 1.16], "O56": [10.47, 10.43, 6.42], "O57": [7.01, 3.02, 7.22], "O58": [8.24, 7.32, 6.39], "O59": [6.63, 5.13, 9.47], "O60": [3.58, 2.87, 10.08], "O61": [9.71, 6.15, 3.46], "O62": [7.8, 11.31, 0.62], "O63": [2.48, 11.9, 4.15], "O64": [3.86, 5.81, 4.33], "O65": [0.76, 5.15, 9.63], "O66": [1.99, 7.34, 3.07], "O67": [10.56, 0.79, 1.21], "O68": [7.02, 8.07, 0.27], "O69": [0.31, 10.41, 9.38], "O70": [11.19, 5.28, 5.73], "O71": [10.65, 3.9, 1.74], "O72": [10.04, 2.18, 6.87], "O73": [2.97, 0.06, 9.98], "O74": [0.15, 7.96, 7.95], "O75": [4.93, 11.21, 6.18], "O76": [8.68, 1.02, 8.98], "O77": [7.92, 2.69, 1.58], "O78": [5.33, 7.76, 3.17], "O79": [5.12, 10.16, 11.28], "O80": [4.01, 7.57, 0.57], "O81": [4.88, 1.68, 1.44], "O82": [0.49, 1.75, 9.63], "O83": [9.27, 5.19, 7.66], "O84": [5.41, 10.93, 2.96], "O85": [4.22, 2.85, 4.88], "O86": [8.98, 3.46, 10.27], "O87": [7.91, 0.17, 6.43], "O88": [4.85, 4.81, 6.9], "O89": [4.44, 1.85, 7.85], "O90": [9.27, 6.75, 10.09], "O91": [8.03, 8.84, 2.69], "O92": [10.06, 9.13, 0.68], "O93": [2.37, 6.24, 6.73], "O94": [9.25, 3.55, 4.64], "O95": [10.9, 1.33, 4.36], "O96": [4.63, 7.86, 6.05], "O97": [5.95, 7.7, 8.6], "O98": [6.3, 2.27, 9.95], "O99": [6.77, 1.96, 4.41], "O100": [7.1, 5.35, 4.65], "O101": [8.53, 9.07, 8.74], "O102": [2.01, 3.03, 6.82], "O103": [2.29, 10.34, 1.26], "O104": [1.96, 9.29, 5.66], "Ni105": [5.05, 3.74, 8.71]}}, "gap_in_hse06_ev": 2.11, "gap_in_r2scan_ev": 1.12, "levels": [{"charges": "+1/0", "above_valence_edge_in_hse06_ev": 2.28, "below_conduction_edge_in_hse06_ev": -0.17, "above_valence_edge_in_r2scan_ev": 0.65, "notes_on_hse06": ["Here it lies above the conduction edge, so charge 0 is at best metastable.", "Here a carrier lies mainly on the film's atoms beyond the defect's first neighbours at charge +1, in a trap that the film has anyway or that the defect made."]}, {"charges": "0/−1", "above_valence_edge_in_hse06_ev": 1.28, "below_conduction_edge_in_hse06_ev": 0.83, "above_valence_edge_in_r2scan_ev": 1.12}, {"charges": "−1/−2", "above_valence_edge_in_hse06_ev": null, "below_conduction_edge_in_hse06_ev": null, "notes_on_hse06": ["Here there is no value, as a carrier is spread over the cell at charge −2."]}, {"charges": "+1/−1", "above_valence_edge_in_hse06_ev": 1.78, "below_conduction_edge_in_hse06_ev": 0.33, "above_valence_edge_in_r2scan_ev": 0.89, "notes_on_hse06": ["Here a carrier lies mainly on the film's atoms beyond the defect's first neighbours at charge +1, in a trap that the film has anyway or that the defect made."]}], "vertical_levels": [{"from_charge": "0", "to_charge": "+1", "above_valence_edge_in_hse06_ev": -0.15, "below_conduction_edge_in_hse06_ev": 2.26, "notes_on_hse06": ["Here it lies within the valence band."]}, {"from_charge": "0", "to_charge": "−1", "above_valence_edge_in_hse06_ev": 2.85, "below_conduction_edge_in_hse06_ev": -0.74, "notes_on_hse06": ["Here it lies within the conduction band."]}, {"from_charge": "−1", "to_charge": "0", "above_valence_edge_in_hse06_ev": 0.24, "below_conduction_edge_in_hse06_ev": 1.87}], "states_in_hse06": [{"charge": "+1", "unpaired_electrons": 2, "carriers": "some trapped elsewhere in the film", "lowest_of_the_charges_tried_at_fermi_levels": "below 1.78 eV", "formation_energy_in_r2scan_ev": 1.9, "correction_included_in_hse06_ev": 0.06, "bonds_of_the_added_Ni": "O at 2.04, O at 2.15, O at 2.15, O at 2.21, O at 2.22, O at 2.27 Å", "new_bonds_between_anions": ["O85–O99 at 1.44 Å"], "atoms_with_most_spin": [{"atom": "Ni105", "spin": 1.75}], "trapped_pairs": [{"what": "two holes, in a new bond", "mainly_on": [{"atom": "O85", "from_the_added_atom_angstrom": 4.3, "bonds": "O at 1.44, In at 2.21, In at 2.21 Å"}, {"atom": "O99", "from_the_added_atom_angstrom": 4.3, "bonds": "O at 1.44, In at 2.16, In at 2.26 Å"}]}], "other_minima": [{"uncorrected_energy_over_this_in_hse06_ev": 1.42, "unpaired_electrons": 0, "carriers": "on or beside the defect"}, {"uncorrected_energy_over_this_in_hse06_ev": 1.64, "unpaired_electrons": 2, "carriers": "on or beside the defect"}], "unpaired_electrons_tried_in_either_method": [0, 2, 4], "starts": {"HSE06": 3, "r²SCAN": 23}, "largest_force_ev_per_angstrom": 0.034, "relaxed_positions_of_atoms_that_moved_over_0.15_angstrom": {"In1": [9.02, 1.29, 5.25], "In3": [6.87, 4.11, 0.21], "In5": [8.68, 4.38, 2.93], "In6": [8.69, 1.67, -0.02], "In7": [5.13, 9.26, 7.63], "In8": [0.82, 8.66, 1.92], "In10": [10.19, 5.11, 0.0], "In13": [6.66, 10.47, 4.72], "In15": [10.53, 0.38, 8.25], "In16": [8.96, 9.26, 6.58], "In18": [6.76, 3.87, 5.77], "In19": [9.23, 5.74, 5.64], "In20": [1.03, 0.42, 11.08], "In21": [3.73, 0.81, 5.98], "In23": [7.71, 9.99, 10.18], "In24": [9.22, 10.63, 2.09], "In25": [3.53, 3.41, 0.82], "In26": [9.05, 3.46, 8.06], "In28": [0.52, 2.98, 5.84], "In29": [5.98, 9.32, 1.74], "In30": [4.35, 6.18, 7.5], "In31": [2.58, 1.76, 8.6], "In32": [6.08, 7.15, 4.65], "In33": [6.56, 1.35, 2.54], "In34": [3.35, 4.11, 5.29], "In36": [8.64, 7.55, 1.13], "In37": [6.72, 0.68, 7.87], "In39": [5.34, 6.65, 10.37], "In40": [0.85, 5.89, 7.83], "In41": [3.04, 9.45, 10.68], "O43": [7.24, 8.67, 5.51], "O44": [5.99, 10.63, 9.11], "O45": [2.07, 0.17, 7.14], "O47": [1.28, 8.17, 10.96], "O48": [3.59, 5.9, 9.33], "O49": [8.11, 0.32, 3.66], "O50": [5.09, 4.94, 1.04], "O51": [10.85, 9.85, 3.17], "O52": [3.39, 8.97, 8.66], "O53": [10.73, 6.82, 1.41], "O54": [1.46, 3.83, 4.1], "O56": [10.62, 10.48, 6.44], "O57": [7.23, 2.6, 7.41], "O58": [9.4, 7.29, 6.87], "O59": [6.46, 5.08, 9.54], "O60": [3.81, 2.87, 9.91], "O61": [10.07, 5.68, 3.86], "O62": [7.56, 11.42, 0.81], "O63": [2.62, 11.67, 4.15], "O64": [4.12, 5.74, 4.23], "O65": [0.66, 5.18, 9.79], "O67": [10.38, 0.92, 1.18], "O68": [6.83, 8.24, 0.06], "O70": [10.67, 4.54, 6.82], "O72": [10.08, 1.97, 6.96], "O73": [2.96, 0.17, 10.09], "O74": [0.71, 7.83, 8.25], "O75": [5.23, 10.78, 6.23], "O76": [8.67, 0.42, 9.26], "O77": [7.77, 2.83, 1.69], "O78": [5.13, 7.94, 3.03], "O79": [4.6, 10.4, 11.71], "O82": [0.64, 1.74, 9.46], "O83": [7.99, 5.06, 7.2], "O84": [5.46, 11.0, 3.13], "O85": [4.46, 2.34, 4.56], "O86": [9.03, 3.47, 10.12], "O87": [7.98, -0.16, 6.37], "O88": [4.98, 4.37, 6.77], "O89": [4.7, 1.54, 7.83], "O91": [7.9, 8.96, 2.56], "O92": [9.58, 9.37, 0.35], "O93": [2.42, 5.87, 6.44], "O94": [8.61, 3.26, 4.75], "O97": [5.94, 7.45, 8.38], "O98": [6.48, 2.14, 10.16], "O99": [5.89, 2.43, 4.41], "O100": [7.29, 5.53, 4.5], "O101": [8.61, 8.95, 8.64], "O102": [2.39, 2.78, 6.63], "O103": [1.96, 10.43, 1.32], "O104": [1.84, 9.08, 5.63], "Ni105": [5.48, 3.25, 8.62]}}, {"charge": "0", "unpaired_electrons": 1, "carriers": "on or beside the defect", "formation_energy_in_r2scan_ev": 2.55, "bonds_of_the_added_Ni": "O at 1.86, O at 1.89, O at 1.94, O at 1.97, O at 2.13, O at 2.28 Å", "atoms_with_most_spin": [{"atom": "Ni105", "spin": 0.97}], "other_minima": [{"uncorrected_energy_over_this_in_hse06_ev": 0.14, "unpaired_electrons": 1}, {"uncorrected_energy_over_this_in_hse06_ev": 0.36, "unpaired_electrons": 3}, {"uncorrected_energy_over_this_in_hse06_ev": 0.46, "unpaired_electrons": 3, "carriers": "some away from the defect"}, {"uncorrected_energy_over_this_in_hse06_ev": 0.46, "unpaired_electrons": 1, "carriers": "some spread over the cell"}], "unpaired_electrons_tried_in_either_method": [1, 3], "starts": {"HSE06": 5, "r²SCAN": 18}, "largest_force_ev_per_angstrom": 0.025, "relaxed_positions_of_atoms_that_moved_over_0.15_angstrom": {"In9": [3.01, 7.61, 5.0], "In10": [10.13, 5.16, -0.18], "In24": [9.48, 10.65, 2.05], "In25": [3.65, 3.45, 0.88], "In29": [5.72, 9.02, 1.97], "In30": [4.24, 6.43, 7.81], "In31": [2.4, 2.06, 8.7], "In32": [6.43, 7.47, 4.83], "In36": [8.68, 7.38, 1.71], "In38": [1.96, 6.28, -0.24], "O43": [6.74, 9.31, 5.86], "O47": [1.43, 8.26, 10.85], "O48": [3.58, 6.28, 9.71], "O52": [3.39, 9.06, 8.55], "O53": [11.21, 6.53, 1.05], "O58": [8.39, 7.45, 6.35], "O59": [6.26, 4.96, 9.42], "O60": [3.59, 3.24, 9.91], "O65": [0.61, 5.15, 9.55], "O68": [6.98, 8.07, 0.42], "O73": [2.99, 0.22, 10.01], "O74": [0.25, 8.01, 8.1], "O78": [4.77, 8.01, 3.55], "O80": [4.21, 7.81, 0.88], "O83": [9.01, 5.18, 7.58], "O88": [4.76, 4.52, 7.14], "O91": [7.45, 8.35, 3.1], "O92": [9.89, 8.96, 0.89], "O96": [4.74, 7.7, 6.26], "O100": [7.01, 5.42, 4.79], "Ni105": [5.28, 3.46, 8.62]}}, {"charge": "−1", "unpaired_electrons": 2, "carriers": "on or beside the defect", "lowest_of_the_charges_tried_at_fermi_levels": "above 1.78 eV", "formation_energy_in_r2scan_ev": 3.67, "correction_included_in_hse06_ev": 0.17, "bonds_of_the_added_Ni": "O at 2.02, O at 2.04, O at 2.18, O at 2.19, O at 2.19, O at 2.23 Å", "atoms_with_most_spin": [{"atom": "Ni105", "spin": 1.73}], "unpaired_electrons_tried_in_either_method": [0, 2], "starts": {"HSE06": 1, "r²SCAN": 17}, "largest_force_ev_per_angstrom": 0.01, "relaxed_positions_of_atoms_that_moved_over_0.15_angstrom": {"In29": [5.96, 9.08, 1.87], "In30": [4.21, 6.49, 7.79], "In31": [2.48, 1.96, 8.65], "In37": [6.74, 1.05, 7.95], "In38": [2.04, 6.33, -0.23], "O48": [3.64, 6.04, 9.68], "O60": [3.76, 2.95, 9.99], "O75": [4.76, 11.01, 6.02], "O80": [4.22, 7.82, 0.82], "O88": [4.8, 4.64, 7.01], "O98": [6.41, 2.17, 9.96], "O100": [7.06, 5.34, 4.8], "Ni105": [5.34, 3.47, 8.57]}}, {"charge": "−2", "unpaired_electrons": 3, "carriers": "some spread over the cell", "bonds_of_the_added_Ni": "O at 2.02, O at 2.04, O at 2.18, O at 2.18, O at 2.19, O at 2.23 Å", "atoms_with_most_spin": [{"atom": "Ni105", "spin": 1.74}], "other_minima": [{"uncorrected_energy_over_this_in_hse06_ev": 0.0, "unpaired_electrons": 1}, {"uncorrected_energy_over_this_in_hse06_ev": 0.06, "unpaired_electrons": 3}], "unpaired_electrons_tried_in_either_method": [1, 3], "starts": {"HSE06": 4, "r²SCAN": 13}, "largest_force_ev_per_angstrom": 0.027, "relaxed_positions_of_atoms_that_moved_over_0.15_angstrom": {"In29": [5.96, 9.08, 1.87], "In30": [4.21, 6.49, 7.79], "In31": [2.48, 1.96, 8.65], "In37": [6.75, 1.06, 7.95], "In38": [2.04, 6.33, -0.23], "O48": [3.65, 6.03, 9.69], "O60": [3.76, 2.96, 9.99], "O75": [4.74, 11.0, 6.01], "O80": [4.22, 7.82, 0.82], "O88": [4.8, 4.64, 7.01], "O89": [4.55, 1.75, 7.82], "Ni105": [5.34, 3.47, 8.57]}}]}